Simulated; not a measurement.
{"formula": "SrCaLa", "space_group": "P4/nmm", "property": "plasma frequency and Fermi velocity", "method": {"name": "r²SCAN", "program": "The DFT code and BoltzTraP2 26.3.1", "known_error": "In our tests on 28 metals, its plasma frequencies missed the measured ones by 13% in the median and were mostly too high, most of all in the magnets Fe and FeSn, at 1.7 and 2.6 times the measured."}, "notes": ["BoltzTraP2 interpolated the bands from 763 irreducible k-points. The sums over the Fermi surface are at 300 K, without spin–orbit coupling, averaged over magnetic domains. The plasma frequency is Drude's, unscreened. All electrons are taken to have one mean free path λ, which isn't calculated. Correlations that make electrons heavier are left out.", "These are the figures of the magnetic order that is given, and can change much with that order.", "The remaining notes are on the crystal's structure and ground state.", "r²SCAN can give a metal moments that are too large, or that the real one lacks, and can choose the wrong order."], "caution": "The crystal's structure or ground state is in some doubt; see the notes after the results.", "values": {"plasma_frequency_eV": 1.87, "rms_fermi_velocity_1e5_m_per_s": 2.32, "resistivity_times_mean_free_path_1e-16_ohm_m2": 35.7, "lowest_plasma_frequency_eV": 1.86, "highest_plasma_frequency_eV": 1.88, "resistivity_times_mean_free_path_along_best_axis_1e-16_ohm_m2": 35.5, "resistivity_times_mean_free_path_along_worst_axis_1e-16_ohm_m2": 36.0}, "structure": {"origin_choice": 2, "cell": {"a": 3.977, "c": 17.357}, "sites": [["Sr", "2c", 0.25, 0.25, 0.0956], ["Ca", "2c", 0.25, 0.25, 0.7271], ["La", "2c", 0.25, 0.25, 0.4301]], "relaxed_in": "r²SCAN", "starting_structure": "a calculated one from the Alexandria database"}, "ground_state": {"method": "r²SCAN", "program": "dft", "energy_above_hull_meV_per_atom": 34, "magnetic_order": "antiferromagnetic"}, "notes_on_the_results": {"notes": ["The plasma frequency is 1.86 eV in the ab plane and 1.88 along c, with a root mean square of 1.87. On their own k-mesh, these sums have 1.14 states per eV and atom at the Fermi level.", "The resistivity times λ is 35.5 × 10⁻¹⁶ Ω m² in the ab plane and 36.0 along c, with a harmonic mean of 35.7.", "The remaining notes are on the crystal's structure and ground state.", "In its magnetic order, a distortion strains the crystal by up to 0.2%, which is averaged out in the structure that is given."]}, "run_times": {"this_property": ["r²SCAN single point with band energies, 7 runs (12 atoms, 200 k-points, spin-polarised): from 95 s (bands at 46 k-points) to 3.6 min (bands at 763 k-points) on 16 vCPUs (AMD EPYC), summing to 18 min.", "BoltzTraP2, band interpolation and Boltzmann transport, 4 runs (12 atoms, 24 bands): from 5 s (46 irreducible k-points) to 9 s (763 irreducible k-points) on 4 vCPUs (AMD EPYC), summing to 25 s.", "Together these used 4.8 vCPU-hours."]}}